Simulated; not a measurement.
{"material": "amorphous SiO₂/largely crystalline HfO₂ with an oxide layer of 75% Dy and 25% Ba", "family": "dipole layers between amorphous silica and largely crystalline hafnia", "design": {"dopant": "Dy", "codopant": "Ba", "share": 25}, "added_cations_1e14_per_cm2": {"Ba": 1.81, "Dy": 5.44}, "method": "Learned potentials made this structure. NEP89 quenched the two films, and PET-MAD relaxed them, and then, with every mass set to 25 u, melted the middle of the stack at 5000 K, held it at 3200 K for 4.5 ps, cooled it to 1400 K in 9 ps and then to 100 K, and relaxed it. r²SCAN in our DFT code at 500 eV (PAW, Γ point, dipole correction) then relaxed it for up to 12 steps, towards 0.12 eV/Å. Atoms tagged 0 stayed where the potentials put them, and those tagged 2 moved as one body. The undoped stacks' and crystalline oxides' values were calculated beforehand in our DFT code, with the same PAW files. A threshold shift is the vacuum step of a blank, which is the same stack with a layer of HfO₂, less this stack's. The learned potential is poor for open 4f shells, so it melted Y in place of Dy, and only the DFT relaxation tells the two apart. There Dy is trivalent, with its 4f electrons held in the core, so their levels are left out of the gap.", "check_against_measurements": "This method missed its check: for six elements, differences between mean shifts were 0.32 V off, where 0.25 was allowed and predicting no change gives 0.44. That supports a large change's direction, and not its size. The other quantities are unchecked. No measured shift was compared for Ba. Measured with Dy alone, in other stacks: about −0.25 V from a 1 nm cap, of which an unknown share reached the interface (Van Elshocht et al., Journal of Vacuum Science and Technology B 27, 209, 2009).", "limits": "There is no silicon channel, gate metal or fixed charge, and the layer was put at the interface by hand. The potentials have no explicit long-range electrostatics. PET-MAD's energies favour large dipoles more than r²SCAN's do, so it probably exaggerates differences between layers. The slab's free faces can set its gap. The melt's height is fixed by an assumed volume for each oxide, which the added thickness mostly repeats.", "note": "This is one small glass. Its step scatters from glass to glass by 0.6 to 1.2 V, depending on the layer, so only the mean of many is a prediction. A state's shares are as our DFT code divides it among the atoms, and another division would give other shares.", "caution": "Some of these results are doubtful; see the notes after them.", "zero_of_the_shifts": "The blank only adds HfO₂ to HfO₂, which should shift nothing, yet its vacuum step lies 0.26 ± 0.05 V from that of the stack with no layer, for an unknown cause. So the zero of these shifts is unsure by about that much, and those from the blank were mostly more negative than the measured ones.", "threshold_shift_of_all_cells_V": {"mean": -0.667, "standard_error": 0.075, "cells": 128, "mean_from_the_stack_with_no_layer": -0.402}, "r2SCAN": {"vacuum_step_hafnia_less_silica_eV": -0.866, "slab_gap_eV": 4.271, "highest_filled_state_shares": {"O": 0.95, "Si": 0.0, "Hf": 0.05, "Ba": 0.0, "Dy": 0.0}, "lowest_empty_state_shares": {"O": 0.53, "Si": 0.03, "Hf": 0.3, "Ba": 0.05, "Dy": 0.09}, "threshold_shift_V": -0.654, "largest_force_left_eV_per_angstrom": 0.102, "dopants": {"Ba": {"effective_coordination_number": 5.22, "oxygen_bond_angstrom": 2.776, "share_of_its_oxygens_on_Si": 0.7, "share_of_its_oxygens_on_Hf": 0.3}, "Dy": {"effective_coordination_number": 4.98, "oxygen_bond_angstrom": 2.263, "share_of_its_oxygens_on_Si": 0.46, "share_of_its_oxygens_on_Hf": 0.58}}, "Si_O_Si_bridges": 41, "oxygens_on_one_Si": 14, "O_O_bonds": 0}, "structure_from_the_learned_potentials": {"cell_angstrom": [10.5, 10.5, 30.0], "elements": "O Si O Si O O O Si O O Si Si O O Si Si O Si O Si O O O O O O Si O O Si Si O Si O O O O O O O O O Si O Si Si Si Si O O O O O O O O Si Si O O O O Si Si O O Si O O O O Si O O Hf O Hf O O O O O O O Hf Hf O Hf O O O O O O O O O O O Hf O Hf O O O Hf Hf O Hf O Hf O O O O Hf O O O O O Hf Hf Hf O Hf O Hf O O O O O Hf Hf O Hf Hf Hf O Hf O Hf O Ba O O Dy O Dy O O Dy O O O Ba Dy Dy O O Dy O", "tags": "1001101011100111000101100011100111001000000110010111100010001011001111101211211111111112221221112222222121112221222121212221111122212112222111221111111111111111111", "positions_angstrom": [[7.402, 0.12, 10.805], [8.084, 5.656, 6.927], [2.458, 1.23, 8.123], [1.434, 2.152, 11.467], [4.673, 6.327, 10.194], [4.621, 7.228, 5.832], [2.184, 2.973, 10.249], [8.967, 0.831, 7.511], [5.77, 6.279, 12.574], [6.05, 8.434, 11.003], [8.069, 3.894, 14.763], [7.81, 8.662, 7.128], [7.625, 8.585, 8.761], [9.203, 7.723, 13.162], [6.025, 6.792, 11.086], [6.746, 9.395, 9.918], [8.011, 5.58, 8.555], [2.859, 3.557, 6.094], [8.404, 7.239, 6.6], [1.975, 8.059, 12.673], [5.014, 1.647, 7.569], [4.384, 6.213, 15.73], [0.111, 2.888, 12.087], [6.356, 9.006, 6.496], [0.539, 3.223, 8.291], [4.599, 8.04, 8.295], [6.752, 1.521, 11.372], [9.361, 4.635, 10.725], [0.845, 9.234, 12.933], [5.016, 5.669, 6.246], [3.93, 6.607, 8.721], [8.898, 10.375, 13.378], [1.236, 7.399, 9.621], [7.639, 6.516, 10.735], [9.648, 1.973, 6.562], [4.716, 5.544, 7.824], [0.987, 0.729, 10.822], [10.43, 6.488, 9.279], [6.643, 5.344, 6.162], [5.637, 10.237, 9.085], [2.336, 6.854, 8.479], [2.965, 3.714, 7.705], [6.07, 1.26, 8.716], [7.965, 2.551, 11.727], [9.725, 9.15, 12.655], [10.417, 3.417, 6.772], [4.815, 8.59, 6.766], [3.508, 1.706, 16.487], [9.85, 0.458, 8.805], [9.613, 9.378, 11.041], [2.085, 1.654, 17.429], [2.545, 2.009, 12.604], [1.744, 7.305, 11.196], [3.967, 4.629, 5.499], [7.546, 1.38, 8.069], [0.984, 8.976, 9.371], [8.623, 0.755, 14.718], [3.644, 0.997, 6.981], [3.87, 9.921, 6.551], [9.304, 4.615, 6.542], [8.836, 4.481, 13.327], [1.226, 3.705, 5.79], [8.894, 5.915, 9.85], [9.161, 3.603, 11.937], [8.76, 9.914, 6.723], [3.258, 1.998, 5.734], [0.085, 10.164, 9.995], [7.301, 0.13, 15.451], [5.988, 2.169, 10.057], [1.721, 6.953, 13.87], [3.541, 0.657, 15.276], [2.073, 2.758, 8.657], [3.054, 7.295, 18.41], [3.317, 8.966, 22.679], [1.741, 8.662, 19.098], [8.54, 2.446, 20.785], [1.564, 7.852, 22.965], [8.659, 10.414, 20.663], [5.184, 6.229, 18.753], [9.956, 4.901, 18.458], [8.768, 7.213, 15.822], [8.551, 7.583, 20.904], [0.479, 10.258, 19.361], [10.065, 7.503, 18.733], [6.913, 1.061, 20.419], [3.613, 5.591, 20.048], [5.181, 1.999, 20.745], [10.315, 10.439, 24.068], [8.564, 4.037, 24.494], [5.062, 4.036, 24.501], [6.466, 9.894, 19.293], [8.566, 1.231, 24.443], [1.567, 9.291, 24.492], [5.512, 9.065, 17.019], [1.528, 5.182, 19.977], [1.294, 7.716, 20.794], [10.314, 8.967, 22.678], [8.563, 9.289, 24.494], [5.064, 6.48, 24.444], [3.316, 5.186, 24.07], [10.312, 1.19, 22.483], [3.317, 10.436, 24.07], [1.562, 6.481, 24.437], [8.45, 5.042, 20.408], [1.56, 1.232, 24.44], [10.285, 1.274, 20.432], [10.32, 6.174, 20.363], [4.74, 1.343, 17.552], [6.815, 10.437, 24.07], [3.317, 3.717, 22.679], [8.563, 2.601, 22.968], [3.436, 9.726, 19.391], [6.811, 3.718, 22.68], [3.316, 1.19, 22.488], [5.065, 9.288, 24.497], [8.714, 6.215, 17.463], [6.809, 6.44, 22.488], [1.534, 2.195, 20.745], [6.812, 8.968, 22.678], [7.298, 4.756, 17.936], [10.314, 6.439, 22.484], [8.563, 7.852, 22.968], [6.813, 5.186, 24.072], [6.555, 0.252, 17.307], [5.229, 7.706, 20.771], [8.591, 8.912, 19.328], [5.236, 4.88, 20.877], [4.954, 8.32, 18.815], [1.567, 4.039, 24.494], [3.316, 6.44, 22.486], [5.068, 1.231, 24.446], [7.213, 1.916, 18.565], [8.566, 6.478, 24.438], [8.505, 3.512, 18.981], [6.689, 6.152, 20.387], [10.316, 3.715, 22.678], [5.064, 7.85, 22.969], [1.566, 2.601, 22.966], [10.316, 5.187, 24.067], [3.507, 4.069, 18.719], [0.227, 0.38, 17.302], [10.01, 0.78, 15.548], [5.064, 2.6, 22.97], [6.813, 1.192, 22.486], [6.591, 7.87, 14.499], [8.756, 10.179, 17.732], [9.076, 4.581, 15.84], [3.396, 1.506, 19.748], [5.693, 1.3, 12.558], [1.428, 4.086, 17.848], [7.387, 7.41, 18.582], [1.322, 9.187, 17.102], [3.809, 0.407, 13.198], [1.168, 5.736, 16.34], [3.388, 8.794, 12.896], [3.664, 3.262, 16.02], [4.335, 4.428, 13.502], [10.147, 6.172, 14.493], [2.573, 7.284, 16.032], [8.244, 2.309, 14.509], [10.129, 2.225, 18.541], [5.162, 4.667, 17.027], [6.543, 4.309, 15.03]]}, "structure_after_r2SCAN": {"cell_angstrom": [10.5, 10.5, 30.0], "elements": "O Si O Si O O O Si O O Si Si O O Si Si O Si O Si O O O O O O Si O O Si Si O Si O O O O O O O O O Si O Si Si Si Si O O O O O O O O Si Si O O O O Si Si O O Si O O O O Si O O Hf O Hf O O O O O O O Hf Hf O Hf O O O O O O O O O O O Hf O Hf O O O Hf Hf O Hf O Hf O O O O Hf O O O O O Hf Hf Hf O Hf O Hf O O O O O Hf Hf O Hf Hf Hf O Hf O Hf O Ba O O Dy O Dy O O Dy O O O Ba Dy Dy O O Dy O", "tags": "1001101011100111000101100011100111001000000110010111100010001011001111101211211111111112221221112222222121112221222121212221111122212112222111221111111111111111111", "positions_angstrom": [[7.429, 0.067, 10.794], [8.084, 5.656, 6.927], [2.458, 1.23, 8.123], [1.519, 2.074, 11.458], [4.686, 6.31, 10.177], [4.621, 7.228, 5.832], [2.239, 2.921, 10.242], [8.967, 0.831, 7.511], [5.829, 6.15, 12.528], [6.063, 8.39, 10.99], [8.369, 3.536, 14.638], [7.81, 8.662, 7.128], [7.625, 8.585, 8.761], [9.517, 7.373, 12.988], [6.041, 6.742, 11.066], [6.741, 9.368, 9.911], [8.011, 5.58, 8.555], [2.859, 3.557, 6.094], [8.404, 7.239, 6.6], [2.168, 7.884, 12.559], [5.014, 1.647, 7.569], [4.732, 5.684, 15.585], [0.255, 2.911, 12.06], [6.356, 9.006, 6.496], [0.539, 3.223, 8.291], [4.599, 8.04, 8.295], [6.838, 1.494, 11.335], [9.409, 4.592, 10.645], [1.029, 9.05, 12.812], [5.016, 5.669, 6.246], [3.93, 6.607, 8.721], [9.058, 9.994, 13.312], [1.239, 7.392, 9.591], [7.674, 6.501, 10.734], [9.648, 1.973, 6.562], [4.716, 5.544, 7.824], [0.952, 0.696, 10.829], [10.43, 6.488, 9.279], [6.643, 5.344, 6.162], [5.637, 10.237, 9.085], [2.336, 6.854, 8.479], [2.965, 3.714, 7.705], [6.07, 1.26, 8.716], [8.12, 2.457, 11.58], [9.926, 8.854, 12.545], [10.417, 3.417, 6.772], [4.815, 8.59, 6.766], [3.839, 1.232, 16.32], [9.85, 0.458, 8.805], [9.644, 9.236, 10.981], [2.464, 1.117, 17.284], [2.647, 1.852, 12.561], [1.816, 7.173, 11.104], [3.967, 4.629, 5.499], [7.546, 1.38, 8.069], [0.984, 8.976, 9.371], [8.963, 0.457, 14.597], [3.644, 0.997, 6.981], [3.87, 9.921, 6.551], [9.304, 4.615, 6.542], [8.919, 4.338, 13.235], [1.226, 3.705, 5.79], [8.917, 5.907, 9.839], [9.276, 3.533, 11.829], [8.76, 9.914, 6.723], [3.258, 1.998, 5.734], [0.067, 10.136, 9.987], [7.622, -0.071, 15.347], [6.018, 2.158, 10.06], [1.99, 6.755, 13.739], [3.847, 0.229, 15.076], [2.073, 2.758, 8.657], [3.473, 6.739, 18.168], [3.798, 8.314, 22.437], [2.198, 8.116, 18.878], [9.006, 1.852, 20.558], [2.046, 7.2, 22.722], [9.098, 9.828, 20.437], [5.59, 5.675, 18.53], [10.408, 4.306, 18.223], [9.159, 6.779, 15.682], [9.038, 6.978, 20.657], [0.842, 9.625, 19.135], [10.508, 6.912, 18.495], [7.371, 0.477, 20.205], [4.072, 5.032, 19.878], [5.648, 1.415, 20.537], [10.797, 9.787, 23.825], [9.045, 3.385, 24.251], [5.544, 3.384, 24.258], [6.882, 9.329, 19.096], [9.048, 0.579, 24.2], [2.049, 8.639, 24.249], [5.91, 8.551, 16.8], [1.986, 4.59, 19.728], [1.787, 7.106, 20.549], [10.796, 8.314, 22.436], [9.045, 8.636, 24.251], [5.546, 5.827, 24.201], [3.798, 4.534, 23.827], [10.793, 0.537, 22.24], [3.798, 9.784, 23.828], [2.043, 5.828, 24.194], [8.939, 4.444, 20.215], [2.042, 0.58, 24.198], [10.734, 0.679, 20.197], [10.783, 5.578, 20.124], [5.109, 0.865, 17.337], [7.297, 9.785, 23.827], [3.799, 3.065, 22.436], [9.045, 1.949, 22.725], [3.881, 9.177, 19.165], [7.292, 3.066, 22.438], [3.798, 0.538, 22.245], [5.547, 8.635, 24.254], [9.154, 5.673, 17.273], [7.291, 5.788, 22.245], [1.988, 1.579, 20.518], [7.294, 8.316, 22.435], [7.703, 4.233, 17.838], [10.796, 5.787, 22.241], [9.045, 7.2, 22.725], [7.295, 4.534, 23.829], [6.896, -0.226, 17.155], [5.681, 7.087, 20.539], [9.053, 8.342, 19.1], [5.717, 4.279, 20.623], [5.396, 7.757, 18.597], [2.049, 3.386, 24.251], [3.798, 5.788, 22.244], [5.55, 0.578, 24.203], [7.629, 1.368, 18.356], [9.048, 5.826, 24.195], [8.956, 2.944, 18.772], [7.163, 5.54, 20.121], [10.797, 3.063, 22.436], [5.546, 7.198, 22.726], [2.048, 1.949, 22.724], [10.797, 4.534, 23.824], [3.968, 3.476, 18.568], [0.598, -0.185, 17.085], [10.371, 0.409, 15.378], [5.545, 1.947, 22.728], [7.295, 0.54, 22.243], [6.951, 7.531, 14.416], [9.17, 9.582, 17.485], [9.42, 4.166, 15.692], [3.851, 0.978, 19.526], [5.808, 1.363, 12.556], [1.917, 3.543, 17.6], [7.797, 6.867, 18.374], [1.745, 8.647, 16.88], [3.967, 0.212, 12.996], [1.556, 5.202, 16.076], [3.579, 8.623, 12.651], [3.909, 2.808, 15.909], [4.628, 4.05, 13.403], [10.482, 5.818, 14.309], [2.93, 6.792, 15.862], [8.687, 2.004, 14.252], [10.532, 1.608, 18.314], [5.542, 4.141, 16.88], [6.838, 3.815, 14.98]]}, "notes_on_the_results": {"known_limit": "Where our DFT code holds a lanthanide's 4f shell in the core, it uses pslibrary's PAW files with an added f projector. That projector was set by agreement with VASP, so a repeat in VASP isn't wholly independent. "}, "run_times": ["melt and quench of 2 cells with the learned potential PET-MAD, 64 runs (163 atoms): 2,041 to 4,757 s each on 4 vCPUs (AMD EPYC, Intel Xeon).", "r²SCAN relaxation in our DFT code, 128 runs (163 atoms): 119 to 1,450 s each on 16 vCPUs (AMD EPYC, Intel Xeon).", "HSE06 single point in our DFT code, 4 runs (163 atoms): 458 to 1,595 s each on 16 vCPUs (AMD EPYC, Intel Xeon)."]}